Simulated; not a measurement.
{"material": "amorphous La₀.₉P₀.₁O₁.₆ on SiGe", "family": "amorphous insulators on silicon, germanium and other cubic channels", "design": {"channel": "SiGe", "host": "La", "guest": "P", "share": 0.1, "nitrogen": 0}, "what": "one cell of amorphous La₀.₉P₀.₁O₁.₆", "formula": "La32O58P4", "method": "Quenched from the melt with the learned potential PET-MAD, which also gave the vibrations, and relaxed with its cell in r²SCAN (our DFT code). The gap with vibrations is from one snapshot, so its difference from the gap at rest is noisy. A gap is at Γ. It passes over one filled level for every 20 anions, and up to as many empty ones that are spread over fewer than ten atoms. The optical permittivity is from r²SCAN in VASP.", "check_against_measurements": {"summary": "This method failed its check, against internal photoemission from one group on 12 channels and photoemission from seven groups on silicon. Between channels, a change in the insulator's conduction edge over the channel's valence edge was 0.68 eV off (root mean square), where 0.5 was allowed and predicting no change gives 0.70. A change of insulator was 0.69 eV off for electrons, against 0.64, and 0.87 for holes, against 0.92. Without silica, both were about twice as far off as predicting no change. Against internal photoemission, the conduction edges of insulators other than silica lay 0.5 eV too low on silicon, on average, and 0.5 eV too high on germanium. Barriers for holes were 0.7 eV too high on average, and Al₂O₃'s and HfO₂'s on silicon 0.9 to 2.3 eV too high. Nine of the alloy channels weren't compared, SiGe among them. The channel's gap, which the barrier for electrons subtracts, is unchecked, as are the density, the permittivity and the bonds.", "properties": {}}, "caveats": ["By our own rule, a cell is partly crystallised if its cations' strongest Bragg peak is over half a perfect crystal's. Glassy ones have 0.15 to 0.4 of it, and some lie between.", "The hybrid's gaps of these glasses can miss those of real films by about 2 eV either way. Silica's is 9.9 eV against a measured 8.9 (Afanas'ev and Stesmans, 2000)."], "quench_ps": 13.8, "partly_crystallised": true, "density_g_cm3": 5.773, "optical_permittivity_zz": 3.932, "gap_ev": {"r2scan": 3.89, "hse06": 4.917, "dielectric_dependent_pbe0": 5.695, "dielectric_dependent_pbe0_with_vibrations": 5.693}, "cations": {"La": {"anions_around": 6.781, "median_bond_angstrom": 2.481}, "P": {"anions_around": 4.0, "median_bond_angstrom": 1.542}}, "largest_force_left_ev_angstrom": 0.046, "structure_from_learned_potential": {"lattice_angstrom": [[11.696, 0.0, 0.0], [0.0, 11.696, 0.0], [0.0, 0.0, 11.696]], "sites_fractional": [["La", 0.9496, 0.4202, 0.5968], ["La", 0.8048, 0.8927, 0.2915], ["O", 0.7299, 0.0704, 0.3943], ["La", 0.2624, 0.6176, 0.6268], ["O", 0.0554, 0.8743, 0.9867], ["O", 0.0832, 0.0023, 0.5618], ["O", 0.2451, 0.8159, 0.7146], ["La", 0.2338, 0.8444, 0.074], ["O", 0.5047, 0.3169, 0.4313], ["La", 0.4306, 0.4245, 0.8041], ["O", 0.1676, 0.7135, 0.4767], ["O", 0.3288, 0.939, 0.9148], ["La", 0.9698, 0.7145, 0.555], ["O", 0.6256, 0.5259, 0.4159], ["O", 0.786, 0.3569, 0.7137], ["O", 0.2599, 0.455, 0.2031], ["O", 0.6298, 0.8562, 0.9475], ["O", 0.4767, 0.2868, 0.6637], ["O", 0.9635, 0.5446, 0.1805], ["O", 0.9806, 0.5353, 0.4347], ["La", 0.8675, 0.195, 0.803], ["O", 0.9518, 0.8013, 0.3784], ["La", 0.1209, 0.5713, 0.3038], ["O", 0.8306, 0.9333, 0.092], ["La", 0.3536, 0.7192, 0.3724], ["O", 0.8108, 0.5851, 0.6069], ["La", 0.3276, 0.5644, 0.0498], ["O", 0.6482, 0.7167, 0.7477], ["O", 0.2612, 0.1345, 0.9754], ["P", 0.1044, 0.1326, 0.5531], ["La", 0.7459, 0.5444, 0.7994], ["La", 0.5885, 0.7426, 0.1198], ["La", 0.7324, 0.8884, 0.7593], ["La", 0.9009, 0.3722, 0.0583], ["O", 0.0332, 0.2481, 0.1574], ["O", 0.692, 0.886, 0.5006], ["O", 0.0052, 0.3494, 0.8452], ["La", 0.647, 0.3663, 0.552], ["O", 0.9203, 0.8366, 0.7197], ["O", 0.5791, 0.5757, 0.9554], ["La", 0.4196, 0.0463, 0.2862], ["La", 0.4734, 0.4361, 0.2838], ["La", 0.1725, 0.2448, 0.8067], ["O", 0.2358, 0.0055, 0.1974], ["O", 0.1935, 0.7546, 0.2473], ["O", 0.4751, 0.0981, 0.9481], ["La", 0.9378, 0.7103, 0.0676], ["O", 0.5682, 0.5083, 0.6793], ["O", 0.7129, 0.0705, 0.6097], ["O", 0.8126, 0.3431, 0.2243], ["O", 0.2426, 0.3876, 0.9445], ["O", 0.7737, 0.7101, 0.2042], ["La", 0.3524, 0.9333, 0.6039], ["La", 0.6717, 0.0337, 0.0345], ["P", 0.3532, 0.0668, 0.9105], ["O", 0.5176, 0.93, 0.7188], ["O", 0.0953, 0.1761, 0.4296], ["O", 0.3238, 0.9235, 0.4097], ["O", 0.1461, 0.6472, 0.0224], ["O", 0.6441, 0.5045, 0.1494], ["La", 0.2307, 0.2704, 0.1353], ["La", 0.6146, 0.6693, 0.5568], ["La", 0.9016, 0.2093, 0.332], ["La", 0.1003, 0.5291, 0.8674], ["O", 0.2622, 0.4025, 0.6876], ["O", 0.3237, 0.5142, 0.4428], ["O", 0.6948, 0.3981, 0.9648], ["O", 0.4476, 0.6313, 0.2243], ["O", 0.0663, 0.5818, 0.6794], ["O", 0.3417, 0.597, 0.826], ["O", 0.4259, 0.7408, 0.5616], ["O", 0.228, 0.1523, 0.5972], ["O", 0.8481, 0.1792, 0.0032], ["La", 0.3334, 0.3182, 0.5155], ["La", 0.5492, 0.1211, 0.7366], ["La", 0.1185, 0.9199, 0.3541], ["P", 0.6045, 0.4674, 0.0304], ["O", 0.4884, 0.4041, 0.0413], ["O", 0.0382, 0.0929, 0.8532], ["O", 0.5361, 0.0413, 0.4904], ["O", 0.5703, 0.9346, 0.1963], ["O", 0.7099, 0.0734, 0.8421], ["O", 0.3672, 0.2322, 0.2656], ["La", 0.4622, 0.7708, 0.8384], ["La", 0.9913, 0.0563, 0.0675], ["O", 0.9611, 0.0224, 0.2703], ["La", 0.0842, 0.9096, 0.7904], ["O", 0.8308, 0.3445, 0.4625], ["La", 0.8055, 0.5219, 0.3137], ["P", 0.666, 0.0173, 0.4973], ["O", 0.3411, 0.1031, 0.783], ["O", 0.0238, 0.2049, 0.6304], ["O", 0.9056, 0.5755, 0.9314], ["O", 0.4038, 0.7485, 0.0251]]}, "structure_after_r2scan": {"lattice_angstrom": [[11.199, 0.254, 0.209], [0.254, 11.532, 0.223], [0.209, 0.223, 12.256]], "sites_fractional": [["La", 0.9716, 0.4207, 0.5784], ["La", 0.7909, 0.8967, 0.2859], ["O", 0.722, 0.0755, 0.3994], ["La", 0.2403, 0.6265, 0.638], ["O", 0.0615, 0.8809, 0.9952], ["O", 0.136, 0.0222, 0.6104], ["O", 0.2579, 0.8089, 0.7389], ["La", 0.2381, 0.8479, 0.093], ["O", 0.5062, 0.3362, 0.4237], ["La", 0.4344, 0.4243, 0.8038], ["O", 0.1478, 0.7795, 0.5267], ["O", 0.3308, 0.9343, 0.9242], ["La", 0.9508, 0.7364, 0.558], ["O", 0.6089, 0.5726, 0.4252], ["O", 0.807, 0.3665, 0.6939], ["O", 0.2652, 0.4182, 0.2078], ["O", 0.6174, 0.8615, 0.9514], ["O", 0.4885, 0.2899, 0.6597], ["O", 0.952, 0.5349, 0.1906], ["O", 0.996, 0.5455, 0.4323], ["La", 0.8279, 0.2275, 0.8361], ["O", 0.9473, 0.7989, 0.3744], ["La", 0.1286, 0.5565, 0.2882], ["O", 0.8161, 0.9309, 0.0867], ["La", 0.3949, 0.6701, 0.3732], ["O", 0.8033, 0.5858, 0.5788], ["La", 0.3351, 0.5447, 0.0612], ["O", 0.678, 0.7201, 0.7544], ["O", 0.2201, 0.1184, 0.9708], ["P", 0.1443, 0.1304, 0.5349], ["La", 0.7921, 0.5541, 0.7828], ["La", 0.5937, 0.733, 0.109], ["La", 0.7399, 0.8946, 0.7875], ["La", 0.883, 0.3861, 0.0807], ["O", 0.0201, 0.2494, 0.1621], ["O", 0.7045, 0.8817, 0.4945], ["O", 0.9845, 0.3699, 0.8807], ["La", 0.6502, 0.3916, 0.5545], ["O", 0.9308, 0.8458, 0.7277], ["O", 0.5716, 0.5809, 0.9293], ["La", 0.4331, 0.0348, 0.3042], ["La", 0.5411, 0.3777, 0.2445], ["La", 0.1492, 0.2604, 0.8191], ["O", 0.2479, 0.0167, 0.2083], ["O", 0.2091, 0.7395, 0.2624], ["O", 0.445, 0.1191, 0.9279], ["La", 0.9359, 0.7215, 0.0779], ["O", 0.5643, 0.5191, 0.6853], ["O", 0.7129, 0.0587, 0.6093], ["O", 0.7628, 0.3508, 0.2448], ["O", 0.2394, 0.3763, 0.9542], ["O", 0.7659, 0.7121, 0.2156], ["La", 0.3399, 0.9085, 0.5836], ["La", 0.6393, 0.043, 0.0355], ["P", 0.3272, 0.0649, 0.9042], ["O", 0.5105, 0.9056, 0.7077], ["O", 0.0582, 0.1254, 0.4416], ["O", 0.3488, 0.8783, 0.3956], ["O", 0.1431, 0.6388, 0.0517], ["O", 0.6822, 0.5087, 0.0931], ["La", 0.2446, 0.2417, 0.1335], ["La", 0.6147, 0.6946, 0.5773], ["La", 0.8889, 0.2065, 0.3312], ["La", 0.1037, 0.5426, 0.8843], ["O", 0.2586, 0.411, 0.7006], ["O", 0.2765, 0.526, 0.4593], ["O", 0.7099, 0.4043, 0.9182], ["O", 0.4676, 0.583, 0.2091], ["O", 0.0297, 0.5806, 0.6969], ["O", 0.3228, 0.5914, 0.8411], ["O", 0.4107, 0.7146, 0.5623], ["O", 0.2753, 0.1314, 0.4867], ["O", 0.8065, 0.1843, 0.0284], ["La", 0.3351, 0.3366, 0.5264], ["La", 0.526, 0.1031, 0.7213], ["La", 0.1235, 0.9059, 0.36], ["P", 0.6194, 0.472, 0.9923], ["O", 0.5126, 0.396, 0.0222], ["O", 0.0034, 0.1119, 0.8458], ["O", 0.5296, 0.0329, 0.5022], ["O", 0.5707, 0.9222, 0.1983], ["O", 0.6821, 0.088, 0.8426], ["O", 0.4443, 0.2063, 0.1986], ["La", 0.4482, 0.7627, 0.8427], ["La", 0.973, 0.0617, 0.068], ["O", 0.9516, 0.0181, 0.2578], ["La", 0.0921, 0.9242, 0.7982], ["O", 0.8417, 0.3524, 0.4579], ["La", 0.8072, 0.5444, 0.3383], ["P", 0.6674, 0.0131, 0.5027], ["O", 0.3019, 0.0926, 0.7811], ["O", 0.1213, 0.2436, 0.5984], ["O", 0.9042, 0.6092, 0.9399], ["O", 0.3977, 0.737, 0.0346]]}, "run_times": ["r²SCAN and HSE06 on the channel's crystal in our DFT code (8 atoms): 40 s on 16 vCPUs (AMD EPYC).", "melt, quench and vibrations of the glass with PET-MAD, 6 runs (94 atoms): 1,157 to 1,229 s each on 4 vCPUs (Intel Xeon).", "r²SCAN relaxation of the glass in our DFT code, 6 runs (94 atoms): 262 to 1,426 s each on 16 vCPUs (AMD EPYC, Intel Xeon).", "levels of the glass in our DFT code, once with HSE06 and twice with dielectric-dependent PBE0, 6 runs (94 atoms): 282 to 697 s each on 16 vCPUs (AMD EPYC, Intel Xeon).", "melt and quench of the insulator on the channel with PET-MAD, 10 runs (208 atoms): 437 to 889 s each on 16 vCPUs (AMD EPYC, Intel Xeon).", "r²SCAN relaxation of the stack in our DFT code, 10 runs (208 atoms): 221 to 964 s each on 16 vCPUs (AMD EPYC, Intel Xeon)."]}